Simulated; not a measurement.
{"material": "amorphous Zn₆₂Ga₁₇Si₁₂In₉ oxide", "nominal_atomic_percent": {"Ga": 7.56, "In": 4.0, "O": 55.56, "Si": 5.33, "Zn": 27.56}, "how_its_cells_were_made": "The learned potential PET-MAD-S 1.6 cooled 6 melts of about 100 atoms (starting temperature 2400 to 3000 K) at 54 to 65 K/ps, with its pressure corrected to DFT's, to 45% of their starting temperature, and then to 300 K in a few ps. VASP, in r²SCAN+rVV10 without spin, then relaxed each glass's atoms and volume at 0 K. Springs kept the hot anions from pairing. So fast a quench leaves more disorder than a real glass has, and the composition may really crystallise or unmix.", "cell": "Number 4 of 6. One cell's values scatter about the glass's.", "atoms_in_the_cell": {"Ga": 8, "In": 4, "O": 55, "Si": 5, "Zn": 27}, "structure": {"method": "A learned potential's quench, last relaxed in r²SCAN+rVV10 by our DFT code.", "cubic_cell_side_angstrom": 10.684, "positions_angstrom": {"Ga": [[0.89, 10.19, 7.82], [4.16, 3.32, 0.32], [0.97, 8.33, 3.81], [4.95, 3.73, 4.75], [5.18, 5.79, 2.01], [7.59, 5.82, 5.42], [7.42, 3.08, 6.88], [9.18, 10.27, 4.22]], "In": [[7.79, 7.19, 0.33], [10.21, 5.2, 2.72], [2.12, 2.97, 3.08], [9.37, 9.96, 10.53]], "O": [[2.03, 10.63, 9.35], [4.55, 5.91, 8.43], [6.53, 6.97, 2.02], [4.41, 4.92, 3.44], [1.44, 6.02, 10.21], [4.9, 1.7, 10.36], [1.14, 4.1, 1.36], [1.07, 5.8, 7.19], [4.99, 10.07, 8.45], [7.67, 9.18, 4.2], [10.04, 0.24, 8.57], [8.79, 6.01, 6.77], [5.18, 10.32, 2.45], [7.29, 9.06, 7.56], [7.33, 10.58, 9.76], [7.05, 1.28, 7.21], [0.67, 8.87, 0.2], [8.66, 3.42, 2.68], [0.64, 1.68, 3.6], [8.29, 8.96, 1.43], [8.53, 2.62, 5.18], [1.34, 4.67, 4.05], [9.77, 0.12, 5.82], [3.69, 6.95, 2.0], [0.5, 7.75, 5.44], [10.48, 9.56, 3.17], [3.18, 8.47, 10.51], [5.28, 4.74, 0.49], [10.36, 0.85, 0.72], [3.66, 2.25, 4.6], [9.13, 8.11, 9.52], [8.24, 0.9, 3.12], [6.1, 3.42, 8.37], [6.14, 8.15, 9.81], [3.81, 4.56, 6.09], [7.76, 5.82, 9.42], [3.85, 1.95, 7.51], [0.89, 8.31, 7.98], [9.02, 3.27, 7.73], [5.01, 10.21, 5.43], [6.14, 7.0, 5.6], [8.33, 2.61, 10.37], [1.99, 10.59, 6.47], [0.94, 2.89, 6.5], [6.52, 4.28, 5.72], [2.69, 8.95, 3.84], [0.98, 6.89, 2.64], [3.64, 2.5, 1.85], [8.68, 6.05, 3.95], [2.97, 7.56, 6.46], [0.08, 3.88, 9.56], [2.48, 10.47, 1.31], [2.76, 3.73, 9.88], [6.22, 2.45, 3.78], [9.35, 5.83, 0.95]], "Si": [[2.07, 9.64, 10.64], [1.35, 4.39, 10.44], [7.87, 2.44, 3.73], [6.43, 9.49, 8.94], [1.36, 7.34, 6.73]], "Zn": [[0.18, 7.32, 9.61], [4.56, 6.35, 6.5], [6.06, 5.09, 9.33], [0.75, 0.32, 2.25], [4.2, 0.76, 1.24], [2.47, 1.75, 6.15], [8.03, 7.61, 3.12], [4.95, 0.89, 4.0], [9.88, 2.15, 9.08], [8.21, 7.26, 8.03], [10.39, 1.98, 5.37], [1.98, 7.12, 0.99], [8.52, 0.05, 7.27], [2.66, 5.95, 3.41], [3.71, 0.83, 9.05], [7.05, 10.06, 2.36], [5.26, 0.74, 6.92], [1.86, 4.48, 5.95], [8.89, 4.48, 10.29], [3.23, 9.37, 5.65], [4.3, 7.47, 9.4], [4.17, 3.84, 7.91], [3.97, 8.8, 2.45], [9.19, 2.15, 1.36], [6.75, 1.88, 9.49], [6.43, 8.89, 5.68], [10.16, 4.7, 7.38]]}}, "density": {"method": "The volume that VASP's r²SCAN+rVV10 gave after the learned potential's quench.", "known_error": "It was 4% from the measured density (root mean square) in 45 oxide glasses and dense films.", "g_per_cm3": 5.18}, "thermal_conductivity": {"method": "Calculated by the harmonic theory of Allen and Feldman, in r²SCAN+rVV10 without spin, by our plane-wave PAW DFT code. That relaxed the cell's atoms again at its volume, to 0.003 eV/Å, and found its force constants by perturbation theory, at 500 eV and Γ. They were interpolated to 4×4×4 wavevectors, with the long-ranged forces of the Born charges. A mode's diffusivity sums its couplings to the others by the heat flux, and we gave that sum's delta function a Gaussian's standard deviation of 1 meV, which is four spacings of the lower half of the modes. The modes have Bose–Einstein statistics, and the structure is frozen at every temperature. Anharmonicity, the long free paths of sound waves, any electrons' heat and a film's interfaces are left out.", "known_error": "It usually reads low, and it failed its check on films. For about 55 bulk oxide glasses at room temperature, it gave a median 0.8 of the measured value, and 0.65 to 1.1 for eight in ten. About a quarter of those were measured as diffusivities, which we multiplied by our own heat capacities. For 19 oxide and nitride films the median was 0.8 too, but that range was 0.5 to 1.6, and it predicted the changes between one laboratory's films no better than assuming none. In–Zn and In–Ga–Zn oxides read 0.45 to 0.75, and no oxide of Hf or Zr could be checked. Other temperatures are nearly unchecked, and the cold values can be much lower still, as Si₃N₄'s was at 100 K.", "at_300_k_w_per_m_k": 0.71, "along_x_y_and_z_at_300_k_w_per_m_k": [0.7, 0.758, 0.673], "by_temperature_w_per_m_k": {"100 K": 0.45, "150 K": 0.561, "200 K": 0.631, "250 K": 0.678, "300 K": 0.71, "400 K": 0.75, "500 K": 0.771, "600 K": 0.784}}, "dielectric_response": {"method": "Perturbation theory in r²SCAN+rVV10 by our DFT code, on a shifted 2×2×2 mesh, with the ions' part from the harmonic modes at Γ. One soft mode can dominate that part in a cell.", "known_error": "These weren't themselves checked against measurements. In 356 oxide cells both constants were a median 2% above those of a method in VASP, whose static constant erred by about 25% against measured oxides. That one was 1.6 to 1.8 times too high for five of nine films with much La or Zr, and only 0.4 to 0.6 of the four highest measured constants, those of Nb₂O₅, SrTa₂O₆, LaLuO₃ and a bismuth borate.", "electronic_dielectric_constant": 3.7, "static_dielectric_constant": 12.1, "mean_born_charges_e": {"Ga": 2.85, "In": 3.22, "O": -1.96, "Si": 3.19, "Zn": 2.08}}, "run_times": ["r²SCAN+rVV10 relaxation, perturbation theory with a field and Allen–Feldman sums in our DFT code (99 atoms): 652 s on 16 vCPUs (AMD EPYC)."]}